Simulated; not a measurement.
{"formula": "La2WO6", "space_group": "Pbca", "property": "band gap", "method": {"name": "HSE06, without phonons or spin–orbit coupling, but for the values that name the coupling", "program": "dft"}, "notes": ["The change that spin–orbit coupling makes to the gap is from HSE06 made self-consistent with it.", "Coordinates of k are in the reciprocal axes of the conventional cell."], "values": {"band_gap_eV": 4.39, "gap_type": "direct", "valence_top_at": "Γ", "conduction_bottom_at": "Γ", "least_direct_gap_eV": 4.39, "band_gap_with_spin_orbit_eV": 4.36, "least_direct_gap_with_spin_orbit_eV": 4.36}, "structure": {"cell": {"a": 5.716, "b": 16.141, "c": 11.312}, "sites": [["La", "8c", 0.0601, 0.238, 0.1366], ["La", "8c", 0.0891, 0.0639, 0.3621], ["W", "8c", 0.0931, 0.1213, 0.8756], ["O", "8c", 0.0734, 0.0221, 0.7953], ["O", "8c", 0.0969, 0.6075, 0.5], ["O", "8c", 0.1309, 0.5865, 0.9492], ["O", "8c", 0.1584, 0.6643, 0.7333], ["O", "8c", 0.1435, 0.2358, 0.9206], ["O", "8c", 0.1815, 0.6484, 0.2359]], "relaxed_in": "r²SCAN", "starting_structure": "a calculated one from the Alexandria database"}, "ground_state": {"method": "r²SCAN", "program": "dft", "energy_above_hull_meV_per_atom": 12, "band_gap_eV": 3.39, "band_gap_with_spin_orbit_eV": 3.35, "magnetic_order": "none"}, "notes_on_the_results": {"notes": ["The valence bands are as high at the zone-boundary point k = (0, 0, 0.5), to within 0.01 eV.", "The remaining notes are on the crystal's structure and ground state.", "The crystal lies 12 meV per atom above another structure of this formula, one from the Materials Project in space group P2_12_12_1."], "on_the_method": {"known_error": "In our tests on 35 oxides of early transition metals to which it gave over 4 eV, HSE06's gap was always wider than the measured one, mostly an edge of absorption, by 1.0 eV on average."}}, "run_times": {"this_property": ["HSE06 single point with band energies, 2 runs (72 atoms): 57 s (4 k-points, bands at 1 k-point) and 1.9 min (6 k-points, bands at 6 k-points) on 32 vCPUs (Intel Xeon).", "HSE06+SOC single point with band energies (72 atoms, 4 k-points, bands at 1 k-point): 6.9 min on 32 vCPUs (Intel Xeon).", "Together these used 5.2 vCPU-hours."]}}